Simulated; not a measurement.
{"formula": "Mg11Ir4In9", "space_group": "Cmmm", "property": "plasma frequency and Fermi velocity", "method": {"name": "r²SCAN", "program": "The DFT code and BoltzTraP2 26.3.1", "known_error": "In our tests on 28 metals, its plasma frequencies missed the measured ones by 13% in the median and were mostly too high, most of all in the magnets Fe and FeSn, at 1.7 and 2.6 times the measured."}, "notes": ["BoltzTraP2 interpolated the bands from 3837 irreducible k-points. The sums over the Fermi surface are at 300 K, without spin–orbit coupling. The plasma frequency is Drude's, unscreened. All electrons are taken to have one mean free path λ, which isn't calculated. Correlations that make electrons heavier are left out."], "structure": {"cell": {"a": 13.947, "b": 20.814, "c": 3.284}, "sites": [["Mg", "2a", 0, 0, 0], ["Mg", "4g", 0.3126, 0, 0], ["Mg", "4i", 0, 0.1563, 0], ["Mg", "4i", 0, 0.3746, 0], ["Mg", "8p", 0.2432, 0.1725, 0], ["Ir", "8q", 0.1503, 0.4, 0.5], ["In", "2c", 0.5, 0, 0.5], ["In", "8q", 0.1076, 0.2643, 0.5], ["In", "8q", 0.1496, 0.0734, 0.5]], "relaxed_in": "r²SCAN", "starting_structure": "a calculated one from the Alexandria database"}, "values": {"plasma_frequency_eV": 4.03, "rms_fermi_velocity_1e5_m_per_s": 6.14, "resistivity_times_mean_free_path_1e-16_ohm_m2": 19.8, "lowest_plasma_frequency_eV": 3.67, "highest_plasma_frequency_eV": 4.28, "resistivity_times_mean_free_path_along_best_axis_1e-16_ohm_m2": 17.7, "resistivity_times_mean_free_path_along_worst_axis_1e-16_ohm_m2": 22.3}, "ground_state": {"method": "r²SCAN", "program": "dft", "energy_above_hull_meV_per_atom": 50, "magnetic_order": "none"}, "notes_on_the_results": {"notes": ["The plasma frequency is 4.28 eV along c, 4.11 along b and 3.67 along a, with a root mean square of 4.03. On their own k-mesh, these sums have 0.33 states per eV and atom at the Fermi level.", "The resistivity times λ is 17.7 × 10⁻¹⁶ Ω m² along c, 20.0 along b and 22.3 along a, with a harmonic mean of 19.8."]}, "run_times": {"this_property": ["r²SCAN single point with band energies, 15 runs (24 atoms, 108 k-points): from 26 s (bands at 36 k-points) to 7.2 min (bands at 959 k-points) on 16 vCPUs, summing to 35 min.", "BoltzTraP2, band interpolation and Boltzmann transport, 5 runs (24 atoms, 10 bands): from 3 s (36 irreducible k-points) to 12 s (1,421 irreducible k-points) on 4 vCPUs (Intel Xeon), summing to 28 s.", "BoltzTraP2, band interpolation and Boltzmann transport (24 atoms, 10 bands, 3,837 irreducible k-points): 54 s on 32 vCPUs (Intel Xeon).", "Together these used 9.8 vCPU-hours."]}}